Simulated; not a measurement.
{"title": "Selective deposition: RuCpEt(CO)₂ [dicarbonyl(cyclopentadienyl)(ethyl)ruthenium] on a layer of the inhibitor aniline on bare Ru(0001)", "layer": {"each_molecule_binds_by": "aniline → C₆H₆N* + ½ H₂", "molecules_in_the_full_cell": 3, "molecules_per_nm2": 1.9, "note": "The layer is taken as given here, whether or not it would form and last at a process's temperature."}, "notation": "A star marks what is bound to the surface, and an inhibitor's group is written as its formula in square brackets.", "series": [{"series": "Selective deposition: RuCpEt(CO)₂ [dicarbonyl(cyclopentadienyl)(ethyl)ruthenium] on a layer of aniline on each surface", "what_changes": "the surface"}, {"series": "Selective deposition: each precursor on a layer of aniline on bare Ru(0001)", "what_changes": "the precursor"}, {"series": "Selective deposition: RuCpEt(CO)₂ [dicarbonyl(cyclopentadienyl)(ethyl)ruthenium] on a layer of each inhibitor on bare Ru(0001)", "what_changes": "the inhibitor"}], "method": {"slab": "The slab was cut from the bulk crystal, with 4 atomic layers. The lowest 2 are held at the bulk's places. Its pattern was then repeated in a wider cell. Learned potentials proposed the layer's packing. For this record DFT relaxed all but the 50 held atoms of the slab's 139 (Ru₁₀₀C₁₈H₁₈N₃), in a periodic cell of 13.49 by 13.49 Å at 120° (1.57 nm²) that is 27.5 Å high. Those atoms and that height are the full layer's.", "dft": "Plane-wave PAW DFT, with a cutoff of 540 eV (around which the plane waves fade out), a 2×2 mesh of k-points shifted from Γ by 0.5 and 0.5 of a step, Gaussian smearing of 0.2 eV and a dipole correction. Each gas is one molecule in a box, at the same cutoff. Structures were converged on r²SCAN+rVV10's own forces, to 0.05 eV/Å, or at worst 0.1, unless a doubt says otherwise, by our optimiser, in which a learned potential only chooses the next point. Each energy is then a single point with a search for lower electronic states, magnetic ones included. The values in optB88-vdW and rev-vdW-DF2 are such single points on r²SCAN+rVV10's structures, and not those methods' own minima or saddles.", "search": "The structures were proposed by the potential PET-MAD (PET-MAD-S 1.6, learned from r²SCAN without spin), with D3(BJ) added. For binding, the whole precursor was dropped on the layer from up to 32 starts, and the lowest were briefly annealed with the layer. A reaction's own start counts as bound too, unless the potential's way in to it has a hump that would hinder it. A lower start behind such a hump is noted, or listed as a reaction if it binds by over 1.8 eV. Each search's energies count from the lowest, in DFT, of a few forms of the layer alone, among them any lower one that it had itself made. These reactions were searched, unless a note says otherwise: the sort that is fastest on the clean face and up to two others, at the roomiest places that the layer leaves, and the likeliest of a few sorts of attack on the inhibitor. For each, the precursor was lowered into the layer from up to 32 starts, held with its bonds half made, and annealed. The lowest structures were climbed to saddles, or scanned along those bonds. Where the top was low, the precursor was also drawn back out by stages, to look for a higher point on its way in. DFT then converged the best path's top and its products, but didn't follow the path between them. A saddle has a negative curvature in DFT along the reacting bonds, and may have soft unstable motions besides. Where none was reached, the top is a structure that springs held, without the springs' energy, which can lie above or below the true saddle. Where the way in has a top too, the values are for the one whose free energy at 500 K is estimated to be higher, and each rate takes whichever is higher by its own method and temperature. A second learned potential also annealed some of the best structures, and its structure is used where DFT found that clearly lower. A lower pose or path, or another reaction altogether, may exist.", "states": "All of these are r²SCAN+rVV10's, unless a key names another method. An atom's number is its place in the cell, and a bonded neighbour is any atom within about 1.3 times the sum of the covalent radii, which at a saddle can be a mere contact. Energies count from the surface before the step, with any arriving gas far away. The dipole is the whole cell's, and is positive where its positive end is on top. The room above a site is the mean distance to the inhibitors' nearest heavy atom from points 1.5, 3 and 4.5 Å above it, each counted up to 6 Å. Positions are those of the precursor and the atoms that hold it, with the vacuum along +z.", "rates": "Rates are by transition-state theory, from each named method's energies on r²SCAN+rVV10's structures, with a value for each temperature. The spread is the range of the methods' logarithms. rev-vdW-DF2 and optB88-vdW are close kin, so their agreement shows little. Gases are ideal, with their translation, rigid rotation, symmetry number and spin. Estimated vibrations come from a rule of ours, which turns a gas's rigid motions into soft vibrations and is fitted to calculated ones, so their prefactors are only typical ones. On 919 calculated states, most of them outside that fit, it misses the free energy's thermal part by 12% on average (about 13-fold in a rate at 280 °C), and by far more with bulky ligands, so it's shifted to match a like calculated state where there is one. For a bulky precursor that is bonded or reacting on an insulator's layer, that shift instead comes from fits of ours to how tightly its structure is held, made on about 4,000 calculated states. With each face left out in turn, they miss those states' thermal part by 5% on average (about threefold in a rate at 250 °C). They're less sure in the most crowded states, and at a top that is no saddle. On a conductor's layer the same fits are used, and are less sure, since they were made on insulators. They're corrected there by half of their mean miss on the clean face, for that precursor or else for others. Every site is taken to cover 0.2 nm², to match the calculated one, to ignore its neighbours and to trap each molecule that strikes it while it's empty. Desorption follows from that by detailed balance. “At once” marks a constant over kT/h, about 10¹³ s⁻¹, where this theory fails and no spread is given. A reaction's rate is how fast an unreacted site is converted for good, if that were its only reaction. A product can fall back until its by-product leaves, or until a further step uses it up, which is assumed to take a second. Only the time that a site spends unreacted is counted, so a rate can exceed that step's. A reaction with no barrier, whose product lies below the bound molecule, is taken straight from the gas, with no wait as that molecule, so its rate is an upper limit. An H atom that splits off an arriving molecule on a metal is assumed not to return. The rate includes the wait for a molecule, so it can't exceed the collisions, and methods that all reach that limit may still differ on the barrier. Tunnelling, other conformers and a weakly bound molecule's free gliding are left out, so the spread isn't the whole error. These are single steps on an ideal face, and not rates of growth."}, "known_errors": ["This method's transition states missed our check against measurements: r²SCAN+rVV10 put 18 of 19, mostly of small molecules on silicon and metals, lower against the gas than experiments do, and was off by 0.38 eV on average (76% of their mean size, or 3.7 decades in a rate at 250 °C), and rev-vdW-DF2 by 0.30 eV (59%). A second check judged r²SCAN+rVV10's mean errors by pass marks that we fixed beforehand. Its measurements are mostly of small molecules, and its desorptions mostly of weakly bound ones, near 200 K. The 55 free-energy barriers to desorption from metals were 22% off, mostly too high, which passes, but is no better than guessing one value for all (rev-vdW-DF2 was 30% off, mostly too low, and misses). Without Au and Ag r²SCAN+rVV10's error is 32%, which would miss. The 31 on bare oxides and graphite were 18% off, which passes (rev-vdW-DF2 was 29% off, and misses). The 20 prefactors of desorption were 1.5 decades off, mostly too high, which only just passes, but is no better than guessing one value for all. The 16 free-energy barriers to a first reaction on metals were 26% off, mostly too low, which misses (rev-vdW-DF2 was 26% off, mostly too low, and misses). The 14 free-energy barriers to a layer's decomposition on metals were 51% off, mostly too high, which misses, and is no better than guessing one value for all (rev-vdW-DF2 was 50% off, and misses). The worst was four times too high, in a perfect layer that left its fragments no free site, and 3 more layers gave no value. The 10 chances that a precursor reacts at a collision were 4.2 decades off, too high in 8, which misses, and is no better than guessing one value for all (rev-vdW-DF2 was 4.0 decades off, too high in 8, and misses). About half of those references are our estimates from the dose that saturates a face, whereas the calculation is for its best site. The 12 chances that H₂ or CH₄ reacts at a collision with a metal were 1.6 decades off, too high in 12, which passes (rev-vdW-DF2 was 1.0 decades off, too high in 10, and passes). The 43 full layers' densities were 27% off, which misses. On metals the outcome was right for 42 of 43 molecules that react on heating, and 18 of 27 that leave whole, which misses. Another 5 of its slowest cases hadn't ended. No rate was checked for a precursor of Mo, Ru or Hf, on a native oxide, or for any precursor on a layer.", "The layer is one packing in a small periodic cell, on an ideal slab, and a missing molecule repeats in every cell. A real layer has a range of gaps, and boundaries and dirt, and can spread aside to make room. A co-reactant can also change it, as by hydrolysing a silane's remaining ligands. So these numbers don't say whether a real film grows. No barrier in a layer has been checked against a measurement.", "Forty cases on layers were searched again, from another seed and with twice the effort. In r²SCAN+rVV10, 76 bound states moved by 0.06 eV on average (5% of the binding), and three were lower by 0.2 to 0.9 eV. 126 reactions' tops moved by 0.15 eV (13% of their mean distance from the gas's level): 12 were lower by 0.2 to 1.3 eV, and 14 higher by 0.2 to 1.0. So the fastest rate at 250 °C moved over a hundredfold on 17 of 75 faces. Both searches share their potentials and their rules for sites, and can miss the same path.", "Outside the rates, energies are electronic ones, extrapolated to no smearing, with no zero-point, thermal or entropy terms and no spin–orbit coupling. They hold for this slab and coverage, and the slab's size wasn't varied for this case.", "These are calculated steps on ideal slabs, and no forecast of whether or where a film grows, even where the methods agree. A rule that we built on such steps called 22 of 50 published cases of selective deposition rightly (44%), where always saying “no selectivity” gets 25."], "on_the_full_layer": {"the_layer_alone": {"room_above_the_roomiest_site_Å": 3.2, "work_function_eV": 3.72, "dipole_e_Å": 1.22}, "binding": {"value": {"quantity": "adsorption energy of the whole precursor, which is negative where it binds", "eV": {"r²SCAN+rVV10": -1.94, "optB88-vdW": -1.44, "rev-vdW-DF2": -1.49}, "agreement": "The slab's 3 methods with dispersion agree on the sign, and span 0.50 eV, or 26% of r²SCAN+rVV10's value."}, "held_by": "bonding of its C to the face's Ru, bonding of its O to the face's Ru, bonding of its Ru to the face's Ru and hydrogen bonding of its O to an inhibitor's H", "shortest_distances_Å": {"its O to the face's Ru": 2.24, "its C to the face's Ru": 1.91}, "height_of_its_Ru_above_the_undisturbed_layer's_highest_heavy_atom_Å": 0.6, "bader_charge_of_the_bound_molecule_e": -0.98}, "reactions": [{"sort": "scission of its Ru–CO bond", "equation": "RuCpEt(CO)₂ → Ru(C₅H₅)Et(CO)* + CO*", "outcome": "DFT converged a saddle, which in the learned potential leads from the whole precursor to the products.", "doubts": ["Some of these results are doubtful; see the notes after them."], "values": [{"quantity": "energy of the saddle, from the layer and the gas apart", "eV": {"r²SCAN+rVV10": -1.9, "optB88-vdW": -1.39, "rev-vdW-DF2": -1.44}, "agreement": "The slab's 3 methods with dispersion agree on the sign, and span 0.51 eV, or 27% of r²SCAN+rVV10's value."}, {"quantity": "barrier, from the bound precursor to the saddle", "eV": {"r²SCAN+rVV10": 0.04, "optB88-vdW": 0.05, "rev-vdW-DF2": 0.05}, "agreement": "The slab's 3 methods with dispersion span 0.01 eV, about a value near zero."}, {"quantity": "that top less the same reaction's on the clean face, each from its own reactants apart, in its own cell and at its own best site, which needn't be the same one", "eV": {"r²SCAN+rVV10": 1.27, "optB88-vdW": 1.17, "rev-vdW-DF2": 1.21}, "agreement": "The slab's 3 methods with dispersion agree on the sign, and span 0.10 eV, or 8% of r²SCAN+rVV10's value."}, {"quantity": "reaction energy with all the products on the surface, from the layer and the gas apart", "eV": {"r²SCAN+rVV10": -2.18, "optB88-vdW": -1.64, "rev-vdW-DF2": -1.7}, "agreement": "The slab's 3 methods with dispersion agree on the sign, and span 0.54 eV, or 25% of r²SCAN+rVV10's value."}], "states": [{"state": "the reaction's top", "energy_eV": -1.9, "lengths_Å": {"Ru140–C160": 2.59, "C160–Ru97": 1.85}, "height_of_its_Ru_above_the_undisturbed_layer's_highest_heavy_atom_Å": 0.5, "bonded_neighbours_Å": {"Ru97": "C160 1.85, 10 Ru at 2.68 to 2.89", "Ru140": "C158 1.92, C152 2.15, C141 2.22, C145 2.24, C142 2.28, C144 2.36, C143 2.36, Ru98 2.86, Ru97 2.89", "C160": "O161 1.19, Ru97 1.85"}, "bader_charges_e": {"Ru97": 0.11, "Ru140": 0.67, "C160": 0.71}, "work_function_eV": 3.59, "dipole_e_Å": 1.32}, {"state": "the products on the surface", "energy_eV": -2.18, "lengths_Å": {"Ru140–C160": 3.78, "C160–Ru97": 3.22}, "height_of_its_Ru_above_the_undisturbed_layer's_highest_heavy_atom_Å": 0.2, "bonded_neighbours_Å": {"Ru97": "10 Ru at 2.58 to 2.70", "Ru140": "C158 1.92, C152 2.19, C145 2.29, C141 2.29, C142 2.30, C143 2.31, C144 2.34, Ru97 2.66, Ru98 2.80, Ru93 2.94", "C160": "O161 1.17, Ru96 1.84"}, "bader_charges_e": {"Ru97": -0.01, "Ru140": 0.58, "C160": 0.83}, "work_function_eV": 3.65, "dipole_e_Å": 1.27}], "notes_on_the_results": {"doubts": ["The search moved inhibitors by up to 2.6 Å across the face, and the energies include that. No barrier to those moves was calculated, so the layer may block more than this shows."]}}, {"sort": "scission of one of its C–H bonds", "equation": "RuCpEt(CO)₂ → C₉H₉O₂Ru* + H*, by C–H scission", "outcome": "DFT converged a saddle.", "doubts": ["Some of these results are doubtful; see the notes after them."], "values": [{"quantity": "energy of the saddle, from the layer and the gas apart", "eV": {"r²SCAN+rVV10": -1.44, "optB88-vdW": -0.85, "rev-vdW-DF2": -1.02}, "agreement": "The slab's 3 methods with dispersion agree on the sign, and span 0.59 eV, or 41% of r²SCAN+rVV10's value."}, {"quantity": "barrier, from the bound precursor to the saddle", "eV": {"r²SCAN+rVV10": 0.5, "optB88-vdW": 0.59, "rev-vdW-DF2": 0.47}, "agreement": "The slab's 3 methods with dispersion span 0.12 eV, or 24% of r²SCAN+rVV10's value."}, {"quantity": "that top less the same reaction's on the clean face, each from its own reactants apart, in its own cell and at its own best site, which needn't be the same one", "eV": {"r²SCAN+rVV10": 1.6, "optB88-vdW": 1.38, "rev-vdW-DF2": 1.5}, "agreement": "The slab's 3 methods with dispersion agree on the sign, and span 0.22 eV, or 14% of r²SCAN+rVV10's value."}, {"quantity": "reaction energy with all the products on the surface, from the layer and the gas apart", "eV": {"r²SCAN+rVV10": -2.02, "optB88-vdW": -1.4, "rev-vdW-DF2": -1.55}, "agreement": "The slab's 3 methods with dispersion agree on the sign, and span 0.62 eV, or 31% of r²SCAN+rVV10's value."}], "states": [{"state": "the reaction's top", "energy_eV": -1.44, "lengths_Å": {"C142–H147": 1.48, "H147–Ru98": 1.87, "C142–Ru98": 2.14}, "height_of_its_Ru_above_the_undisturbed_layer's_highest_heavy_atom_Å": 0.3, "bonded_neighbours_Å": {"Ru98": "H147 1.87, C142 2.14, 10 Ru at 2.61 to 3.12", "C142": "C141 1.44, C143 1.44, Ru98 2.14, Ru140 2.22", "H147": "Ru98 1.87, Ru99 2.01"}, "bader_charges_e": {"Ru98": 0.14, "C142": -0.28, "H147": -0.04}, "work_function_eV": 3.65, "dipole_e_Å": 1.26}, {"state": "the products on the surface", "energy_eV": -2.02, "lengths_Å": {"C142–H147": 3.05, "H147–Ru98": 3.23, "C142–Ru98": 2.06}, "height_of_its_Ru_above_the_undisturbed_layer's_highest_heavy_atom_Å": 0.3, "bonded_neighbours_Å": {"Ru98": "C142 2.06, 10 Ru at 2.60 to 3.12", "C142": "C141 1.44, C143 1.44, Ru98 2.06, Ru140 2.22", "H147": "Ru94 1.85, Ru95 1.87, Ru99 1.88"}, "bader_charges_e": {"Ru98": 0.15, "C142": -0.28, "H147": -0.28}, "work_function_eV": 3.71, "dipole_e_Å": 1.21}], "positions_Å": {"the reaction's top": "Ru77 2.73 12.49 12.49; Ru96 6.73 10.15 12.31; Ru97 4.04 10.11 12.38; Ru98 1.34 10.13 12.36; Ru99 -1.38 10.15 12.37; Ru140 3.06 10.99 14.82; C141 2.17 8.95 14.99; C142 1.17 9.85 14.48; C143 0.92 10.77 15.56; C144 1.80 10.48 16.63; C145 2.58 9.34 16.29; H146 2.56 8.12 14.43; H147 0.08 9.45 13.56; H148 0.28 11.63 15.53; H149 1.87 11.04 17.55; H150 3.32 8.85 16.91; C151 4.88 11.26 17.36; C152 4.12 12.09 16.34; H153 4.22 10.69 18.02; H154 5.49 11.91 18.01; H155 5.57 10.56 16.88; H156 4.82 12.75 15.84; H157 3.38 12.73 16.82; C158 4.86 10.75 14.08; O159 6.06 10.72 14.40; C160 2.26 12.93 14.29; O161 1.73 13.73 15.01"}, "notes_on_the_results": {"doubts": ["Its saddle wasn't followed down to the reactants and the products.", "Its own way in had a hump, which isn't counted, since in the learned potential another pose gets to the face more easily. No path between the two was searched."]}}, {"sort": "an attack at a lone pair of the inhibitor's N", "equation": "[C₆H₆N]* + RuCpEt(CO)₂ → [C₆H₆N]Ru(C₅H₅)Et(CO)* + CO", "outcome": "DFT converged a saddle, which in the learned potential leads from the whole precursor to the products. On the way in between the inhibitors, the potential found no hump that lay above both its own top of the reaction and a level 1.1 eV under the gas.", "values": [{"quantity": "energy of the saddle, from the layer and the gas apart", "eV": {"r²SCAN+rVV10": 0.63, "optB88-vdW": 0.61, "rev-vdW-DF2": 0.8}, "agreement": "The slab's 3 methods with dispersion agree on the sign, and span 0.19 eV, or 30% of r²SCAN+rVV10's value."}, {"quantity": "barrier, from the bound precursor to the saddle", "eV": {"r²SCAN+rVV10": 2.57, "optB88-vdW": 2.05, "rev-vdW-DF2": 2.29}, "agreement": "The slab's 3 methods with dispersion span 0.52 eV, or 20% of r²SCAN+rVV10's value."}, {"quantity": "reaction energy with all the products on the surface, from the layer and the gas apart", "eV": {"r²SCAN+rVV10": -1.62, "optB88-vdW": -1.46, "rev-vdW-DF2": -1.34}, "agreement": "The slab's 3 methods with dispersion agree on the sign, and span 0.28 eV, or 17% of r²SCAN+rVV10's value."}, {"quantity": "reaction energy with its last product in the gas, from the layer and the gas apart", "eV": {"r²SCAN+rVV10": 0.76, "optB88-vdW": 0.64, "rev-vdW-DF2": 0.86}, "agreement": "The slab's 3 methods with dispersion agree on the sign, and span 0.22 eV, or 29% of r²SCAN+rVV10's value."}], "states": [{"state": "the reaction's top", "energy_eV": 0.63, "lengths_Å": {"Ru140–N101": 2.25, "Ru140–C158": 2.63}, "height_of_its_Ru_above_the_undisturbed_layer's_highest_heavy_atom_Å": 1.8, "bonded_neighbours_Å": {"N101": "H108 1.03, C102 1.41, Ru78 2.19, Ru140 2.25", "Ru140": "C160 1.82, C152 2.22, C145 2.22, C141 2.28, C144 2.32, C142 2.33, C143 2.36, N101 2.25", "C158": "O159 1.22, Ru77 1.96"}, "bader_charges_e": {"N101": -1.06, "Ru140": 0.88, "C158": 0.63}, "work_function_eV": 3.37, "dipole_e_Å": 1.52}, {"state": "the products on the surface", "energy_eV": -1.62, "lengths_Å": {"Ru140–N101": 2.17, "Ru140–C158": 4.6}, "height_of_its_Ru_above_the_undisturbed_layer's_highest_heavy_atom_Å": 2.2, "bonded_neighbours_Å": {"N101": "H108 1.02, C102 1.38, Ru140 2.17, Ru78 2.25", "Ru140": "C160 1.81, C152 2.10, C144 2.20, C145 2.21, C143 2.30, C141 2.32, C142 2.35, N101 2.17", "C158": "O159 1.21, Ru97 2.05, Ru77 2.08, Ru98 2.11"}, "bader_charges_e": {"N101": -1.12, "Ru140": 0.88, "C158": 0.53}, "work_function_eV": 4.06, "dipole_e_Å": 0.92}, {"state": "the surface without what leaves", "energy_eV": 0.76, "lengths_Å": {"Ru140–N101": 2.13}, "height_of_its_Ru_above_the_undisturbed_layer's_highest_heavy_atom_Å": 1.9, "bonded_neighbours_Å": {"N101": "H108 1.02, C102 1.39, Ru140 2.13, Ru78 2.21", "Ru140": "C160 1.82, C152 2.12, C144 2.22, C145 2.24, C141 2.31, C143 2.31, C142 2.33, N101 2.13"}, "bader_charges_e": {"N101": -1.09, "Ru140": 0.87}, "work_function_eV": 4.06, "dipole_e_Å": 0.93}]}], "rates": {"celsius": [150, 250, 350], "gas_pressure_Pa": 10, "log10_collisions_with_a_site_per_second": [4.2, 4.2, 4.1], "the_whole_molecule": {"vibrations": "estimated", "entropy_of_adsorption_J_per_mol_K_at_250_C_and_1_bar": -245, "desorption": {"log10_prefactor_per_second_at_250_C": 20.7, "arrhenius_activation_energy_eV_at_250_C": {"r²SCAN+rVV10": 1.87, "rev-vdW-DF2": 1.42, "optB88-vdW": 1.37}, "log10_rate_constant_per_second": {"r²SCAN+rVV10": [-1.6, 2.7, 5.6], "rev-vdW-DF2": [3.8, 7.0, 9.2], "optB88-vdW": [4.3, 7.5, 9.6], "spread": [5.9, 4.8, 4.0]}}, "log10_share_of_sites_taken_if_it_did_not_react": {"r²SCAN+rVV10": [0.0, 0.0, -1.5], "rev-vdW-DF2": [-0.1, -2.9, -5.1], "optB88-vdW": [-0.4, -3.3, -5.5], "spread": [0.4, 3.3, 4.0]}}, "reactions": [{"equation": "RuCpEt(CO)₂ → Ru(C₅H₅)Et(CO)* + CO*", "note": "By r²SCAN+rVV10 at 150 °C its product mostly falls back, so its rate rests on the assumed further step, and would be higher if that is quicker.", "vibrations": "estimated", "over_its_transition_state_from_the_bound_molecule": {"log10_prefactor_per_second_at_250_C": 12.8, "log10_rate_constant_per_second": {"r²SCAN+rVV10": [12.6, 12.6, 12.6], "rev-vdW-DF2": [12.4, 12.5, 12.5], "optB88-vdW": [12.4, 12.5, 12.5], "spread": [0.2, 0.1, 0.1]}}, "log10_rate_per_site_per_second_if_it_were_the_only_reaction": {"r²SCAN+rVV10": [3.0, 2.5, 0.6], "rev-vdW-DF2": [2.5, -0.7, -3.2], "optB88-vdW": [2.1, -1.3, -3.7], "spread": [0.9, 3.8, 4.3]}}, {"equation": "RuCpEt(CO)₂ → C₉H₉O₂Ru* + H*, by C–H scission", "note": "By r²SCAN+rVV10 at 150 °C its H could return within a second, so its rate holds only if that H is carried off.", "vibrations": "estimated", "over_its_transition_state_from_the_bound_molecule": {"log10_prefactor_per_second_at_250_C": 12.7, "arrhenius_activation_energy_eV_at_250_C": {"r²SCAN+rVV10": 0.37, "rev-vdW-DF2": 0.35, "optB88-vdW": 0.47}, "log10_rate_constant_per_second": {"r²SCAN+rVV10": [8.3, 9.1, 9.7], "rev-vdW-DF2": [8.6, 9.4, 10.0], "optB88-vdW": [7.2, 8.2, 9.0], "spread": [1.4, 1.2, 1.0]}}, "log10_reverse_rate_constant_per_second": {"r²SCAN+rVV10": [6.2, 7.4, 8.3], "rev-vdW-DF2": [6.7, 7.8, 8.6], "optB88-vdW": [6.5, 7.6, 8.5], "spread": [0.5, 0.4, 0.3]}, "log10_chance_that_a_colliding_molecule_reacts_before_it_leaves": {"r²SCAN+rVV10": [0.0, 0.0, 0.0], "rev-vdW-DF2": [0.0, 0.0, -0.1], "optB88-vdW": [0.0, -0.1, -0.7], "spread": [0.0, 0.1, 0.7]}, "log10_rate_per_site_per_second_if_it_were_the_only_reaction": {"r²SCAN+rVV10": [4.2, 4.2, 4.1], "rev-vdW-DF2": [4.2, 4.2, 4.1], "optB88-vdW": [4.2, 4.1, 3.4], "spread": [0.0, 0.1, 0.7]}}, {"equation": "[C₆H₆N]* + RuCpEt(CO)₂ → [C₆H₆N]Ru(C₅H₅)Et(CO)* + CO, where the inhibitor's group is in square brackets", "vibrations": "estimated", "over_its_transition_state_from_the_bound_molecule": {"log10_prefactor_per_second_at_250_C": 14.0, "log10_rate_constant_per_second": {"r²SCAN+rVV10": [-16.4, -10.6, -6.6], "rev-vdW-DF2": [-13.1, -7.9, -4.4], "optB88-vdW": [-10.2, -5.6, -2.5], "spread": [6.2, 5.0, 4.1]}}, "log10_rate_per_site_per_second_if_it_were_the_only_reaction": {"r²SCAN+rVV10": [-16.4, -10.6, -8.1], "rev-vdW-DF2": [-13.2, -10.8, -9.5], "optB88-vdW": [-10.6, -9.0, -8.0], "spread": [5.8, 1.8, 1.5]}}]}}, "on_the_layer_with_one_molecule_missing": {"the_layer_alone": {"room_above_the_roomiest_site_Å": 4.9, "work_function_eV": 4.07, "dipole_e_Å": 0.94}, "binding": {"value": {"quantity": "adsorption energy of the whole precursor, which is negative where it binds", "eV": {"r²SCAN+rVV10": -3.2, "optB88-vdW": -2.66, "rev-vdW-DF2": -2.71}, "agreement": "The slab's 3 methods with dispersion agree on the sign, and span 0.54 eV, or 17% of r²SCAN+rVV10's value."}, "held_by": "bonding of its C to the face's Ru, bonding of its Ru to the face's Ru and bonding of its O to the face's Ru", "shortest_distances_Å": {"its C to the face's Ru": 1.92}, "height_of_its_Ru_above_the_undisturbed_layer's_highest_heavy_atom_Å": 0.3, "bader_charge_of_the_bound_molecule_e": -1.03}, "reactions": [{"sort": "scission of its Ru–CO bond", "equation": "RuCpEt(CO)₂ → Ru(C₅H₅)Et(CO)* + CO*", "outcome": "DFT converged a saddle, which in the learned potential leads from the whole precursor to the products. On the way in between the inhibitors, the potential found no hump that lay above both its own top of the reaction and a level 1.1 eV under the gas.", "values": [{"quantity": "energy of the saddle, from the layer and the gas apart", "eV": {"r²SCAN+rVV10": -3.02, "optB88-vdW": -2.52, "rev-vdW-DF2": -2.54}, "agreement": "The slab's 3 methods with dispersion agree on the sign, and span 0.50 eV, or 17% of r²SCAN+rVV10's value."}, {"quantity": "barrier, from the bound precursor to the saddle", "eV": {"r²SCAN+rVV10": 0.18, "optB88-vdW": 0.14, "rev-vdW-DF2": 0.17}, "agreement": "The slab's 3 methods with dispersion span 0.04 eV, or 22% of r²SCAN+rVV10's value."}, {"quantity": "that top less the same reaction's on the clean face, each from its own reactants apart, in its own cell and at its own best site, which needn't be the same one", "eV": {"r²SCAN+rVV10": 0.15, "optB88-vdW": 0.04, "rev-vdW-DF2": 0.11}, "agreement": "The slab's 3 methods with dispersion agree on the sign, and span 0.11 eV, or 73% of r²SCAN+rVV10's value."}, {"quantity": "reaction energy with all the products on the surface, from the layer and the gas apart", "eV": {"r²SCAN+rVV10": -3.57, "optB88-vdW": -3.05, "rev-vdW-DF2": -3.06}, "agreement": "The slab's 3 methods with dispersion agree on the sign, and span 0.52 eV, or 15% of r²SCAN+rVV10's value."}], "states": [{"state": "the reaction's top", "energy_eV": -3.02, "lengths_Å": {"Ru127–C147": 2.58, "C147–Ru85": 1.86}, "height_of_its_Ru_above_the_undisturbed_layer's_highest_heavy_atom_Å": 0.3, "bonded_neighbours_Å": {"Ru85": "C147 1.86, 10 Ru at 2.69 to 2.76", "Ru127": "C145 1.95, C139 2.19, C130 2.20, C129 2.21, C128 2.27, C131 2.30, C132 2.34, Ru85 2.76, Ru81 2.76, Ru76 2.92", "C147": "O148 1.19, Ru85 1.86"}, "bader_charges_e": {"Ru85": 0.11, "Ru127": 0.66, "C147": 0.71}, "work_function_eV": 3.76, "dipole_e_Å": 1.2}, {"state": "the products on the surface", "energy_eV": -3.57, "lengths_Å": {"Ru127–C147": 4.07, "C147–Ru85": 3.05}, "height_of_its_Ru_above_the_undisturbed_layer's_highest_heavy_atom_Å": 0.1, "bonded_neighbours_Å": {"Ru85": "10 Ru at 2.59 to 2.84", "Ru127": "C145 1.95, C139 2.16, C129 2.23, C130 2.25, C128 2.25, C131 2.31, C132 2.32, Ru81 2.64, Ru90 2.80, Ru85 2.84", "C147": "O148 1.17, Ru84 1.84"}, "bader_charges_e": {"Ru85": -0.01, "Ru127": 0.59, "C147": 0.83}, "work_function_eV": 3.85, "dipole_e_Å": 1.12}]}, {"sort": "the reaction of a pose as DFT relaxed it", "equation": "RuCpEt(CO)₂ → its products* (Ru–C parted)", "outcome": "A pose that the learned potential had reached from the gas, with springs keeping the precursor whole, reacted as DFT relaxed it. No barrier before that pose was searched for.", "values": [{"quantity": "reaction energy with all the products on the surface, from the layer and the gas apart", "eV": {"r²SCAN+rVV10": -3.56, "optB88-vdW": -3.08, "rev-vdW-DF2": -3.12}, "agreement": "The slab's 3 methods with dispersion agree on the sign, and span 0.48 eV, or 13% of r²SCAN+rVV10's value."}], "states": [{"state": "the products on the surface", "energy_eV": -3.56, "height_of_its_Ru_above_the_undisturbed_layer's_highest_heavy_atom_Å": 0.2, "bonded_neighbours_Å": {"Ru127": "C145 1.94, C139 2.17, C129 2.25, C128 2.27, C130 2.28, C132 2.29, C131 2.30, Ru81 2.59, Ru85 2.82, Ru76 2.85"}, "bader_charges_e": {"Ru127": 0.6}, "work_function_eV": 3.8, "dipole_e_Å": 1.16}], "positions_Å": {"the products on the surface": "Ru76 -1.35 0.87 12.47; Ru77 -4.05 0.78 12.30; Ru81 -2.67 3.11 12.33; Ru86 -4.03 5.45 12.31; Ru96 0.03 -1.55 12.34; Ru97 -2.72 -1.55 12.36; Ru127 -1.58 2.70 14.64; C128 -1.27 3.69 16.66; C129 -0.23 4.10 15.78; C130 0.54 2.95 15.44; C131 -0.03 1.83 16.10; C132 -1.14 2.29 16.85; H133 -2.03 4.33 17.09; H134 -0.05 5.11 15.42; H135 1.43 2.95 14.82; H136 0.28 0.80 16.03; H137 -1.80 1.67 17.44; C138 -4.34 2.14 16.00; C139 -3.28 1.45 15.16; H140 -5.06 1.42 16.41; H141 -4.92 2.85 15.41; H142 -3.91 2.69 16.85; H143 -3.81 1.03 14.27; H144 -2.86 0.57 15.65; C145 -2.87 4.04 14.12; O146 -3.53 4.99 14.53; C147 -1.32 -0.71 13.74; O148 -1.20 -0.96 14.92"}}], "not_searched": ["No further reaction was searched, since in the learned potential the precursor reacts freely with the face itself."], "rates": {"celsius": [150, 250, 350], "gas_pressure_Pa": 10, "log10_collisions_with_a_site_per_second": [4.2, 4.2, 4.1], "the_whole_molecule": {"vibrations": "estimated", "entropy_of_adsorption_J_per_mol_K_at_250_C_and_1_bar": -225, "desorption": {"log10_prefactor_per_second_at_250_C": 19.7, "arrhenius_activation_energy_eV_at_250_C": {"r²SCAN+rVV10": 3.13, "rev-vdW-DF2": 2.65, "optB88-vdW": 2.6}, "log10_rate_constant_per_second": {"r²SCAN+rVV10": [-17.7, -10.5, -5.7], "rev-vdW-DF2": [-11.9, -5.8, -1.8], "optB88-vdW": [-11.3, -5.4, -1.4], "spread": [6.4, 5.1, 4.3]}}, "log10_share_of_sites_taken_if_it_did_not_react": {"r²SCAN+rVV10": [0.0, 0.0, 0.0], "rev-vdW-DF2": [0.0, 0.0, 0.0], "optB88-vdW": [0.0, 0.0, 0.0], "spread": [0.0, 0.0, 0.0]}}, "reactions": [{"equation": "RuCpEt(CO)₂ → Ru(C₅H₅)Et(CO)* + CO*", "note": "By r²SCAN+rVV10 at 350 °C its product mostly falls back, so its rate rests on the assumed further step, and would be higher if that is quicker, as when its parts move apart on the metal or one of them desorbs.", "vibrations": "estimated", "over_its_transition_state_from_the_bound_molecule": {"log10_prefactor_per_second_at_250_C": 12.9, "log10_rate_constant_per_second": {"r²SCAN+rVV10": [11.0, 11.4, 11.6], "rev-vdW-DF2": [11.1, 11.4, 11.7], "optB88-vdW": [11.4, 11.7, 11.9], "spread": [0.4, 0.3, 0.3]}}, "log10_rate_per_site_per_second_if_it_were_the_only_reaction": {"r²SCAN+rVV10": [4.2, 3.9, 3.6], "rev-vdW-DF2": [4.1, 3.8, 3.4], "optB88-vdW": [4.2, 4.0, 3.7], "spread": [0.1, 0.2, 0.3]}}, {"equation": "RuCpEt(CO)₂ → its products* (Ru–C parted)", "note": "No barrier was found on the path to its product, so its rate is an upper limit.", "vibrations": "estimated", "log10_chance_that_a_colliding_molecule_reacts_before_it_leaves": {"r²SCAN+rVV10": [0.0, 0.0, 0.0], "rev-vdW-DF2": [0.0, 0.0, 0.0], "optB88-vdW": [0.0, 0.0, 0.0], "spread": [0.0, 0.0, 0.0]}, "log10_rate_per_site_per_second_if_it_were_the_only_reaction": {"r²SCAN+rVV10": [4.2, 4.2, 4.1], "rev-vdW-DF2": [4.2, 4.2, 4.1], "optB88-vdW": [4.2, 4.2, 4.1], "spread": [0.0, 0.0, 0.0]}}]}}, "run_times": ["annealing of the layer with the learned potential PET-MAD and D3(BJ), 2 runs (126 to 139 atoms): 431 to 497 s each on 16 vCPUs (AMD EPYC).", "search for the precursor's poses on the layer with the learned potential PET-MAD and D3(BJ), 2 runs (148 to 161 atoms): 732 to 804 s each on 16 vCPUs (AMD EPYC, Intel Xeon).", "search for the precursor's reaction in the layer with the learned potential PET-MAD and D3(BJ), 4 runs (148 to 161 atoms): 1,408 to 3,946 s each on 16 vCPUs (AMD EPYC, Intel Xeon).", "r²SCAN+rVV10 relaxation of a molecule in the DFT code, with the learned potential PET-MAD choosing the steps, 2 runs (2 to 22 atoms): 14 to 73 s each on 8 vCPUs (AMD EPYC).", "r²SCAN+rVV10 single point of a molecule in the DFT code, with a search for lower electronic states, 2 runs (2 to 22 atoms): 18 to 77 s each on 8 vCPUs (AMD EPYC).", "r²SCAN+rVV10 relaxation, with the learned potential PET-MAD choosing the steps, 19 runs (126 to 161 atoms): 87 to 1,065 s each on 16 vCPUs (AMD EPYC, Intel Xeon).", "anneals by molecular dynamics, and relaxations with a learned potential, and not DFT, 9 runs (148 to 161 atoms): 123 to 224 s each on one shared H100.", "r²SCAN+rVV10 single point, with a search for lower electronic states, 14 runs (126 to 161 atoms): 1,590 to 6,709 s each on 16 vCPUs (AMD EPYC, Intel Xeon).", "r²SCAN+rVV10 search for a saddle in the DFT code, with the learned potential PET-MAD choosing the steps, 5 runs (148 to 161 atoms): 604 to 1,553 s each on 16 vCPUs (AMD EPYC, Intel Xeon).", "rev-vdW-DF2 single point, with a search for lower electronic states, 14 runs (126 to 161 atoms): 746 to 3,453 s each on 16 vCPUs (AMD EPYC, Intel Xeon).", "optB88-vdW single point, with a search for lower electronic states, 14 runs (126 to 161 atoms): 734 to 2,497 s each on 16 vCPUs (AMD EPYC, Intel Xeon).", "rev-vdW-DF2 single point of a molecule in the DFT code, with a search for lower electronic states, 2 runs (2 to 22 atoms): 12 to 69 s each on 8 vCPUs (AMD EPYC).", "optB88-vdW single point of a molecule in the DFT code, with a search for lower electronic states, 2 runs (2 to 22 atoms): 10 to 156 s each on 8 vCPUs (AMD EPYC, Intel Xeon)."]}